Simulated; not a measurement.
{"material": "amorphous As₁₇Si₁₃S₄₉Te₂₁", "family": "chalcogenide glasses", "design": {"Ge": 0, "As": 17, "Sb": 0, "Si": 13, "Ga": 0, "chalcogens": {"S": 70, "Te": 30}}, "nominal_atomic_percent": {"As": 17, "Si": 13, "S": 49.0, "Te": 21.0}, "method": "A learned potential (a NEP fitted to r²SCAN-D3) cooled 16 melts of about 400 atoms from 1400 K at 0.5 K/ps in LAMMPS. The melts were cooled under 0.1 GPa, which was then released. The densities and neighbours are the potential's, at 300 K, over the 16 that stayed amorphous. The mean coordination counts an atom's neighbours, which lie within 1.18 times the sum of the covalent radii. The neighbours are counted in the same way. The rest are means over small cells, which the potential quenched faster. r²SCAN-D3 in the DFT code relaxed the atoms without spin, in a cell whose volume the potential had set, and HSE06 was run on the result. A gap lies between a cell's highest filled and lowest empty levels at Γ. The gap without tail states leaves about four orbitals per hundred atoms out of each band. The formation energy is from the elements' crystals, with no correction. The quench is many orders of magnitude faster than any real melt's, and the glass has no hydrogen or pores, so a deposited film may be denser or lighter. This composition may crystallise or unmix when it is really melted. In tests r²SCAN-D3 lowered the potential's resting cells by 20 to 75 meV/atom, so the potential's structures are approximate.", "check_against_measurements": {"summary": "This method's density was compared with 44 bulk chalcogenide glasses. It was 5% low on average and 12% low at worst, and a change between any two was off by 4.4% (root mean square). Between like glasses of one series it did no better than keeping the volume of an atom constant. The error follows the composition, for a reason that is unchecked. Ge–As–Se glasses with at most 25% Ge and at least 60% Se were 6 to 10% too light and GeS₂ 12%, while selenides with 33 to 40% Ge were within 2%, glasses with Ga within about 3%, and tellurides 0 to 5% too light. The number density is the same quantity over the known mean mass, so it has the same errors. No deposited film was compared, and nor was any gap, formation energy or coordination number.", "properties": {"density": {"bar": "met", "least_change_taken_as_resolved": "13%"}, "number density": {"bar": "met", "least_change_taken_as_resolved": "13%"}}}, "density_g_per_cm3": {"mean": 3.204, "standard_error": 0.004}, "atoms_per_nm3": {"mean": 32.766, "standard_error": 0.041}, "mean_coordination": {"mean": 2.474, "standard_error": 0.003}, "formation_energy_ev_per_atom": {"mean": -0.243, "standard_error": 0.008}, "r2scan_gap_ev": {"mean": 0.742, "standard_error": 0.168}, "r2scan_gap_without_tail_states_ev": {"mean": 1.652, "standard_error": 0.041}, "hse06_gap_ev": {"mean": 1.062, "standard_error": 0.239}, "hse06_gap_without_tail_states_ev": {"mean": 2.136, "standard_error": 0.053}, "each_glass_density_g_per_cm3": [3.205, 3.238, 3.22, 3.204, 3.215, 3.199, 3.201, 3.204, 3.179, 3.189, 3.215, 3.206, 3.218, 3.169, 3.201, 3.206], "neighbours": {"As": {"As": {"number": 0.114, "distance_angstrom": 2.538}, "Si": {"number": 0.001, "distance_angstrom": 2.711}, "S": {"number": 2.435, "distance_angstrom": 2.289}, "Te": {"number": 0.46, "distance_angstrom": 2.684}}, "Si": {"As": {"number": 0.001, "distance_angstrom": 2.711}, "Si": {"number": 0.046, "distance_angstrom": 2.604}, "S": {"number": 3.996, "distance_angstrom": 2.134}, "Te": {"number": 0.005, "distance_angstrom": 2.618}}, "S": {"As": {"number": 0.845, "distance_angstrom": 2.289}, "Si": {"number": 1.06, "distance_angstrom": 2.134}, "S": {"number": 0.021, "distance_angstrom": 2.066}, "Te": {"number": 0.072, "distance_angstrom": 2.461}}, "Te": {"As": {"number": 0.372, "distance_angstrom": 2.684}, "Si": {"number": 0.003, "distance_angstrom": 2.618}, "S": {"number": 0.167, "distance_angstrom": 2.461}, "Te": {"number": 1.635, "distance_angstrom": 2.836}}}, "small_cells": {"asked": 6, "relaxed": 6, "with_hse06": 6, "whose_relaxation_ended_early": 0, "with_crystalline_order": 0}, "run_times": ["a learned potential's quench at 0.5 K/ps in LAMMPS, 4 melts to a run, 4 runs (400 atoms): 6,224 to 6,265 s each on 4 vCPUs (AMD EPYC).", "a learned potential's quench of 6 small cells in LAMMPS (82 atoms): 247 s on 4 vCPUs (AMD EPYC).", "r²SCAN-D3 relaxation, 6 runs (80 to 82 atoms): 128 to 577 s each on 16 vCPUs (AMD EPYC, Intel Xeon).", "r²SCAN-D3 single point, 6 runs (80 to 82 atoms): 17 to 34 s each on 16 vCPUs (Intel Xeon).", "HSE06 single point, 6 runs (80 to 82 atoms): 209 to 306 s each on 16 vCPUs (Intel Xeon)."]}